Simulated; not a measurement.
{"formula": "V", "space_group": "Pmma", "property": "surface energy and work function", "of": {"face": "(1 1 0)", "termination": "half a plane of V, with V at 0.82 Å beneath it as cut"}, "method": {"name": "r²SCAN on a slab", "program": "dft", "known_error": "In our r²SCAN tests, work functions were 0.2 eV too low on average and up to 0.7 (37 faces of 16 crystals), and five elements' mean surface energies within 21% of measurement; compounds' are untested."}, "notes": ["The surface stress is rough: in our test on one face of a metal, it went from 0.8 to 1.9 N/m with the mesh and the thickness.", "The cut leaves half of one plane on each side, and a face that ends in a whole plane can have very different values.", "The cut breaks 67.8 V–V (2.45 to 3.26 Å) bonds per nm², for the two new faces together.", "The slab is bare and stoichiometric. A learned potential (PET-OMat) chose its cut and starting positions, from which r²SCAN relaxed it, with its middle held. A reconstruction may have been missed, and no other thickness was tried."], "caution": "Some of these results are doubtful; see the notes after them.", "values": {"surface_energy_J_per_m2": 2.84, "work_function_eV": 4.16, "tensile_surface_stress_averaged_over_directions_N_per_m": 2.0, "outer_atoms_move_out_from_slab_middle_A": {"V": -0.28}}, "measured": ["Measured on V (bcc, Im-3m): mean surface energy 2.5 J/m².", "Measured on V (Im-3m): work function 4.1 eV (W0 in W = W0 + alpha T, extrapolated to 0 K, thermionic emission).", "Measured on V (Im-3m): work function 4.12 eV (thermionic).", "Measured on V (Im-3m): work function 4.3 eV (bulk)."], "structure": {"cell": {"a": 4.898, "b": 4.458, "c": 2.451}, "sites": [["V", "2a", 0, 0, 0], ["V", "2f", 0.25, 0.5, 0.4379]], "relaxed_in": "r²SCAN", "starting_structure": "a calculated one from the Alexandria database", "slab": {"atoms": 32, "thickness_A": 13.2, "surface_cell": {"a": 2.45, "b": 13.25, "gamma": 90.0}}}, "ground_state": {"method": "r²SCAN", "program": "dft", "energy_above_hull_meV_per_atom": 74, "magnetic_order": "none"}, "notes_on_the_results": {"notes": ["Relaxing forms new V–V bonds of 2.53 Å in place of severed ones.", "It moves V atoms by up to 1.2 Å, so the values are of a face that has rearranged, and may no longer end as it was cut.", "Relaxed in a learned potential, the crystal itself gains a little by distorting, which may have lowered this surface energy by up to 0.21 J/m².", "Another cut of this face, which the learned potential puts about as low or lower, wasn't calculated to the end or failed a check.", "The remaining notes are on the crystal's structure and ground state.", "The crystal's relaxation began in space group Pbcm with 8 atoms in the primitive cell, and ended within 0.03 Å of the higher symmetry of space group Pmma.", "The crystal lies 74 meV per atom above another structure of this formula, a measured one (COD 4302557) in space group Im-3m."]}, "run_times": {"this_property": ["The learned potential PET-OMat, first guess at the structure, which DFT may not use (8 atoms): 13 s on 4 vCPUs (Intel Xeon).", "The learned potential PET-OMat, screening and relaxations of candidate slabs, 4 runs (at most 112 atoms): from 27 s (1 face) to 6.3 min (13 faces) on 16 vCPUs, summing to 8.4 min.", "r²SCAN relaxation in a fixed cell, 4 runs (cell with vacuum): from 31 s (24 atoms, 60 k-points, 7 steps) to 2.6 min (32 atoms, 45 k-points, 7 steps) on 16 vCPUs, summing to 6.5 min.", "r²SCAN single point, 7 runs: from 11 s (8 atoms, 2,300 k-points) to 91 s (32 atoms, 115 k-points, cell with vacuum) on 16 vCPUs, summing to 5.6 min.", "Together these used 5.5 vCPU-hours.", "These runs were for 4 cuts of its faces together."]}}